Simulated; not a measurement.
{"formula": "C7H3FIN", "space_group": "P-1", "property": "Bader charges", "method": {"name": "r²SCAN+rVV10, with Bader's analysis of the density", "program": "our DFT code", "known_error": "In our tests on over 100 crystals, our DFT code's and VASP's mean charges of an element differed by 0.01 e in the median, and by about 0.3 e at most, in perchlorates, where our DFT code's match a calculation with all the electrons."}, "notes": ["Sites are numbered by element in the order of the structure's list, and are given only where an element's atoms differ by 0.05 e or more.", "A Bader charge is not an oxidation state: in a salt it's usually smaller, and in an alloy it also counts how the atoms share the space.", "Our own script averages the atoms' charges, and gives any maximum of the density on a bond between two like atoms of a non-metal or metalloid to those atoms.", "The values leave out spin–orbit coupling.", "The remaining notes are on the crystal's structure and ground state.", "In a crystal of molecules, the gap in r²SCAN+rVV10 was typically 35 to 45% narrower than by G₀W₀ in our tests."], "structure": {"cell": {"a": 7.885, "b": 7.758, "c": 13.569, "alpha": 83.22, "beta": 82.58, "gamma": 63.15}, "sites": [["C", "2i", 0.031, 0.2684, 0.4681], ["C", "2i", 0.0497, 0.3605, 0.3747], ["C", "2i", 0.1098, 0.1702, 0.9411], ["C", "2i", 0.1298, 0.7635, 0.4969], ["C", "2i", 0.1228, 0.1225, 0.0429], ["C", "2i", 0.1795, 0.206, 0.53], ["C", "2i", 0.2109, 0.3891, 0.3463], ["C", "2i", 0.2412, 0.0487, 0.8714], ["C", "2i", 0.27, 0.951, 0.0762], ["C", "2i", 0.3407, 0.2328, 0.5031], ["C", "2i", 0.3549, 0.3251, 0.4104], ["C", "2i", 0.3868, 0.8791, 0.906], ["C", "2i", 0.4068, 0.826, 0.0077], ["C", "2i", 0.4382, 0.3498, 0.9633], ["H", "2i", -0.0059, 0.3053, 0.9165], ["H", "2i", 0.0164, 0.2189, 0.0951], ["H", "2i", 0.2247, 0.4606, 0.2744], ["H", "2i", 0.2324, 0.0833, 0.7921], ["H", "2i", 0.452, 0.1838, 0.5532], ["H", "2i", 0.4805, 0.3485, 0.3881], ["N", "2i", 0.2581, 0.7924, 0.464], ["N", "2i", 0.3101, 0.4944, 0.9419], ["I", "2i", 0.1616, 0.5494, 0.7238], ["I", "2i", 0.2833, 0.8755, 0.2293], ["F", "2i", 0.161, 0.1178, 0.6188], ["F", "2i", 0.4841, 0.2411, 0.1589]], "relaxed_in": "r²SCAN+rVV10", "starting_structure": "a measured one from the Crystallography Open Database"}, "values": {"mean_charges_e": {"C": 0.21, "H": 0.1, "N": -1.28, "I": 0.19, "F": -0.69}, "charges_of_unlike_sites_e": {"C1": 0.16, "C2": -0.24, "C3": -0.01, "C4": 0.95, "C5": 0.03, "C6": 0.53, "C7": 0.03, "C8": 0.03, "C9": -0.24, "C10": 0.04, "C11": -0.01, "C12": 0.54, "C13": 0.15, "C14": 0.95}, "mean_basin_volumes_Å3": {"C": 10.3, "H": 6.7, "N": 21.7, "I": 46.6, "F": 16.7}}, "ground_state": {"method": "r²SCAN+rVV10", "program": "our DFT code", "energy_above_hull_meV_per_atom": 396, "magnetic_order": "none"}, "notes_on_the_results": {"notes": ["The basins leave out 3% of the cell, where the density is under 0.001 electrons per bohr³.", "The remaining notes are on the crystal's structure and ground state.", "Its volume ends 6% smaller than in the measured structure from which it began. The calculation leaves out thermal and zero-point expansion."]}, "run_times": {"this_property": ["Our DFT code, r²SCAN+rVV10 single point with Bader charges (52 atoms, 60 k-points): 53 s on 16 vCPUs (Intel Xeon)."]}}